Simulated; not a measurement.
{"formula": "Cd5MnBr12", "space_group": "C2/m", "property": "refractive index and optical absorption", "method": {"name": "r²SCAN+U+rVV10 by independent particles, moved to HSE06's gap, without excitons, local fields, phonons or spin–orbit coupling", "program": "dft", "known_error": "We have no test on magnets, and in our tests on 54 other crystals with direct gaps over 1.2 eV, it missed the refractive index measured below the gap by 3% on average."}, "notes": ["In a magnet one shift for all transitions is crude, and those within an ion's own shell, which colour many such crystals, are missing. Local fields would lower the index and the absorption most for light polarised perpendicular to its layers. In our tests on four layered semiconductors, that index less the one within the layers was 0.2 to 0.6 too high, so a large birefringence may be half the real one, and a small one many times too small or of the wrong sign.", "The onsets share the error of HSE06's gap. We have no test on such magnets, and in our tests on 44 magnetic insulators of 3d metals HSE06 missed the measured gap by 0.7 eV on average.", "The remaining notes are on the crystal's structure and ground state.", "In our tests on five chlorides and bromides, the gap in r²SCAN with a U was up to 1.5 eV too narrow.", "r²SCAN+U+rVV10 can choose the wrong magnetic order, or give one to a crystal that really has none."], "caution": "The crystal's structure or ground state is in some doubt; see the notes after the results.", "values": {"refractive_index_at_long_wavelengths": 1.99, "electronic_permittivity": 3.95, "refractive_index_at_589_nm": 2.04, "refractive_index_at_589_nm_by_polarisation": {"perpendicular to the ab plane": 2.02, "along a": 2.05, "along b": 2.05}, "birefringence_at_long_wavelengths": 0.034, "birefringence_at_589_nm": 0.036, "abbe_number": 26, "onset_of_direct_absorption_at_1_per_μm_eV": 4.36, "onset_above_band_gap_eV": 0.52, "onset_of_direct_absorption_at_10_per_μm_eV": 4.97, "direct_absorption_at_589_nm_per_μm": 0, "efficiency_of_an_ideal_solar_cell_0.5_μm_thick_by_direct_absorption_percent": 0.0}, "structure": {"cell": {"a": 6.861, "b": 11.884, "c": 12.763, "beta": 79.69}, "sites": [["Cd", "2a", 0, 0, 0], ["Cd", "4g", 0, 0.3333, 0], ["Cd", "4h", 0, 0.1667, 0.5], ["Mn", "2d", 0, 0.5, 0.5], ["Br", "4i", 0.1341, 0, 0.6227], ["Br", "4i", 0.2913, 0, 0.1255], ["Br", "8j", 0.1216, 0.3375, 0.6227], ["Br", "8j", 0.2084, 0.1668, 0.8745]], "relaxed_in": "r²SCAN+U+rVV10 (U = 1.7 eV on Mn)", "starting_structure": "a calculated one from the Alexandria database"}, "ground_state": {"method": "r²SCAN+U+rVV10", "program": "dft", "energy_above_hull_meV_per_atom": 1, "magnetic_order": "antiferromagnetic", "kind_of_order_is_decided_in_this_method": false}, "notes_on_the_results": {"notes": ["Every transition is moved up by 0.64 eV, which makes the least direct gap 3.87 eV, as in HSE06. The band gap in HSE06 is 3.85 eV, and without phonons nothing is absorbed between the two. The calculated cell, of 36 atoms, is nearly 6 copies of a smaller one, whose bands it folds together, so the least direct gap here may be an indirect gap of that smaller cell.", "The transition across r²SCAN+U+rVV10's least direct gap is forbidden or nearly so: its Kane energy 2|p|²/m is under 0.01 eV. The first transition at that point whose mean Kane energy is 1 eV or more lies 0.45 eV higher.", "Direct absorption that is under 1 per μm, but can still matter in a thick piece, begins at the least direct gap of 3.87 eV.", "Some polarisation reaches 1 per μm at 4.32 eV, and at 4.54 eV all of them do, a spread of 0.22 eV. The first polarisation lies perpendicular to the ab plane and the last along b, 90° apart.", "Up to 11 eV, the mean ε₂, smoothed by 0.1 eV, has peaks of 5.9 at 6.5 eV, 6.9 at 7.9 eV and 5.1 at 10.0 eV.", "The remaining notes are on the crystal's structure and ground state.", "The magnetic order is undecided, since the lowest states are too close to rank with confidence."]}, "run_times": {"this_property": ["HSE06 single point with band energies (36 atoms, 9 k-points, bands at 5 k-points, spin-polarised): 2.0 min on 32 vCPUs (Intel Xeon).", "r²SCAN+U+rVV10 single point with independent-particle optics (36 atoms, 48 k-points, 389 bands, k·p interpolation between the k-points, spin-polarised): 5.7 min on 16 vCPUs (Intel Xeon).", "r²SCAN+U+rVV10 single point with independent-particle optics (36 atoms, 48 k-points, 1 k-point for the optics, 86 empty bands, spin-polarised): 2.8 min on 16 vCPUs (Intel Xeon).", "Together these used 3.3 vCPU-hours."]}}